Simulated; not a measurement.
{"formula": "(VO)2P2O7", "space_group": "Pbcn", "property": "band gap and magnetic moments under pressure", "method": {"name": "r²SCAN+U (U = 1 eV on V), from cells of slightly less and more volume with the shape and atoms relaxed, at 0 K", "program": "dft", "known_error": "In our tests of r²SCAN on nine mostly stiff crystals without moments, the gap's dE/d ln V was on average 1.0 eV from the measured one and its dE/dP 7 meV per GPa, though a soft crystal's error per GPa can be many times that, and those tests say nothing of a magnet's slopes."}, "notes": ["The remaining notes are on the crystal's structure and ground state.", "The measured crystal that matches it was made under high pressure, and may be only metastable at normal pressure.", "r²SCAN+U can choose the wrong magnetic order, or give one to a crystal that really has none.", "A U can give moments to a compound with one d electron that really has none, as it does the metal SrVO₃, and VO₂, whose ions really pair."], "structure": {"cell": {"a": 8.396, "b": 9.525, "c": 7.448}, "sites": [["V", "8d", 0.1905, 0.0036, 0.0352], ["P", "8d", -0.0023, 0.2993, 0.543], ["O", "4c", 0, 0.6625, 0.25], ["O", "8d", 0.0001, 0.1368, 0.5282], ["O", "8d", 0.1554, 0.3524, 0.0358], ["O", "8d", 0.1446, 0.3641, 0.4626], ["O", "8d", 0.1808, 0.0316, 0.2489]], "relaxed_in": "r²SCAN+U (U = 1 eV on V)", "starting_structure": "a measured one from the Crystallography Open Database"}, "values": {"gap_slope_with_pressure_meV_per_GPa": -36.1, "gap_slope_with_log_volume_eV": 2.28, "least_direct_gap_slope_with_log_volume_eV": 2.24, "log_moment_slope_with_log_volume": 0.26, "hydrostatic_bulk_modulus_GPa": 63.2}, "ground_state": {"method": "r²SCAN+U", "program": "dft", "energy_above_hull_meV_per_atom": 7, "band_gap_eV": 2.01, "magnetic_order": "antiferromagnetic"}, "notes_on_the_results": {"notes": ["With 2% less and more volume (steps of 0.02 in ln V), and the shape and atoms relaxed, in the same magnetic order, the pressure changes by +1.34 and −1.19 GPa, which is a bulk modulus of 63.2 GPa. Each 1% of volume changes a by 0.09%, b by 0.31% and c by 0.60%.", "The r²SCAN+U gap changes by −45 meV when squeezed and by +46 meV when stretched, so dE/d ln V is 2.28 eV and dE/dP is −36.1 meV per GPa.", "The least direct gap changes by −44 meV when squeezed and by +46 meV when stretched, so its dE/d ln V is 2.24 eV and its dE/dP is −35.4 meV per GPa.", "The integral of the spin density's size, which is 0.21 μB per atom, changes by −0.53% when squeezed and by +0.50% when stretched, so d ln m/d ln V is 0.26."]}, "run_times": {"this_property": ["r²SCAN+U relaxation in a fixed cell, 8 runs (52 atoms, 72 k-points, spin-polarised): from 2.7 min (4 steps) to 4.9 min (6 steps) on 16 vCPUs (AMD EPYC), summing to 32 min.", "r²SCAN+U single point with band energies, 3 runs (52 atoms, 72 k-points, spin-polarised): from 1.8 min (bands at 44 k-points) to 2.3 min (bands at 45 k-points) on 16 vCPUs (AMD EPYC), summing to 6.0 min.", "Together these used 10 vCPU-hours."]}}